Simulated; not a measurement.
{"material": "CuAu(101) on LiTaO₃(11−20) (lithium niobate structure)", "family": "metal films on oxides and halides", "design": {"metal": "CuAu(101)", "substrate": "LiTaO3(11-20)"}, "interface": "CuAu(101) on LiTaO₃(11−20) (lithium niobate structure)", "metal_structure": "L1₀", "model": "A clean film on a clean face, at 0 K. It is strained to a common cell with at least six of its atoms to a layer, and never to a smaller one or a multiple of that, even where the two lattices match, so it usually meets the face at many different sites. The work of adhesion is the work to part them, or twice the metal's surface energy if that is less. The contact angle follows from it by the Young–Dupré equation.", "method": "r²SCAN+rVV10 with PAW, in the DFT code. The learned potential PET-MAD searched for the face's reconstruction and the film's placing, and DFT relaxed the lowest that it found, with the ceramic's lower half held and the film's outer layers rigid. There is no dipole correction. The search had left different reconstructions on the slab's top and its underside, and the film was laid on each. The first is the top's, and the second is the underside's, copied to the top. The work is counted from the more stable interface, which is the first, to the lower of the two bare slabs and of the two free films. The structures, the distances and the work before the sides relax are that interface's. The ceramic's surface energy is that of a slab with the lower of those two reconstructions on both sides, by r²SCAN+rVV10, with its own PAW datasets and a smooth cutoff centred on 540 eV. Each material's crystal, the ceramic's surface energy and the metal's were calculated once beforehand, and aren't among this design's timed runs. The crystals are from the DFT code, and a surface energy whose method isn't given above is from the DFT code.", "check_against_measurements": {"summary": "The work of adhesion was compared with published wetting, mostly read at second hand (Harding 1970, Ogino 1973, Li 1992, Gladkikh 2015, and others). Nearly all is of liquid drops, whose works were divided by 0.78, the median ratio of the liquids' measured tensions to the calculated surface energies. On 46 pairs, changes were 0.73 J/m² off, against 0.84 for predicting none, but changes of substrate alone were no better than predicting none, and Fe, Co and Ni on silica came out about 1 J/m² too low. So the least change is supported only for a change of metal. A single contact angle, fitted to all pairs, does better, at 0.60. Pairs that reacted in the laboratory were left out, though some are allowed here, such as Ti on MgO. The angle was not scored, and the height and the barrier are unchecked. Three pairs that were found later, on Y₂O₃ and BaTiO₃, were missed by 0.4 to 0.6 J/m², and leave those figures nearly as they are. Only 16 of the listed crystals were compared, so the rest are unchecked, as are films of Sb, Bi and compounds.", "properties": {"work of adhesion": {"bar": "missed, with an error in a change of 0.73 J/m² where at most 0.45 was allowed, and 73% of signs right where 80% were needed", "least_change_taken_as_resolved": "0.8 J/m²"}}, "failed": {"a work of adhesion's change between two substrates": "an error in a change of 0.68 J/m², against a bar of 0.45 and 0.60 for predicting no change"}}, "warnings": ["There is no Hubbard U, and no spin unless the metal is a magnet, so electrons that pass to the oxide's cations are poorly described.", "The film is perfectly ordered, and none of its elements is let gather at a face. Its contact angle is only formal."], "caution": "Some of these results are doubtful; see the notes after them.", "work_of_adhesion_J_per_m2": 1.07, "work_to_part_J_per_m2": 1.07, "work_to_part_before_sides_relax_J_per_m2": 1.53, "work_to_part_by_PET_MAD_J_per_m2": null, "given_back_as_sides_relax_J_per_m2": null, "contact_angle_degrees": 104, "metal_surface_energy_J_per_m2": 1.41, "ceramic_surface_energy_mean_of_both_faces_J_per_m2": 1.48, "first_layer_above_highest_ceramic_atom_angstrom": 1.92, "first_layer_to_nearest_ceramic_atom": {"Au–O": {"least_angstrom": 3.26, "mean_angstrom": 3.3, "film_atoms": 3, "film_atoms_near_the_least": 3, "near_means_within_angstrom": 0.35}, "Au–Li": {"least_angstrom": 2.87, "mean_angstrom": 3.34, "film_atoms": 3, "film_atoms_near_the_least": 1, "near_means_within_angstrom": 0.35}, "Au–Ta": {"least_angstrom": 2.98, "mean_angstrom": 3.5, "film_atoms": 3, "film_atoms_near_the_least": 2, "near_means_within_angstrom": 0.35}, "Cu–O": {"least_angstrom": 1.92, "mean_angstrom": 1.97, "film_atoms": 3, "film_atoms_near_the_least": 3, "near_means_within_angstrom": 0.35}, "Cu–Li": {"least_angstrom": 3.13, "mean_angstrom": 3.24, "film_atoms": 3, "film_atoms_near_the_least": 3, "near_means_within_angstrom": 0.35}, "Cu–Ta": {"least_angstrom": 3.27, "mean_angstrom": 3.27, "film_atoms": 3, "film_atoms_near_the_least": 3, "near_means_within_angstrom": 0.35}}, "in_the_top_angstrom_of_a_cell_of_the_bare_face": "3 O, 2 Li and 1 Ta, for the reconstruction under the film", "area_angstrom2": 40.6, "film_principal_strains": [0.038, 0.0113], "angle_as_laid_between_film_shortest_in_plane_bond_and_face_shortest_repeat_degrees": 0.0, "k_mesh": [5, 4, 1], "electron_barrier_with_HSE06_edges_eV": 1.45, "ceramic_HSE06_gap_on_its_mesh_eV": 5.5, "barrier_range_over_the_middle_atoms_eV": 0.67, "barrier_definition": "The bulk's HSE06 conduction edge, lined up on the electrostatic potential at the slab's middle atoms, less the slab's r²SCAN+rVV10 Fermi level. The range is the span of those atoms' line-ups. That span is between single sites of a thin, relaxed slab, and isn't the mean's error. In 173 test designs the innermost atoms alone moved the mean by at most about 0.25 eV.", "crystals": ["LiTaO₃ is indexed in R3c, with a = 5.116 Å, c = 13.763 Å, as DFT relaxed it. It started from the Crystallography Open Database's entry 2101846, which PET-MAD relaxed first.", "CuAu is indexed in P4/mmm, with a = 2.845 Å, c = 3.533 Å, as DFT relaxed it. It started from the Crystallography Open Database's entry 9004223, which PET-MAD relaxed first."], "structure_relaxed_by_PET_MAD": {"cell_angstrom": [[0.481, 5.435, 0.0], [-7.479, 0.0, 0.0], [0.0, 0.0, 29.936]], "elements": ["O", "O", "O", "Li", "Li", "Ta", "Ta", "O", "O", "O", "O", "O", "O", "Li", "Li", "Ta", "Ta", "O", "O", "O", "O", "O", "O", "Li", "Li", "Ta", "Ta", "O", "O", "O", "O", "O", "O", "Li", "Li", "Ta", "Ta", "O", "O", "O", "Cu", "Cu", "Cu", "Au", "Au", "Au", "Cu", "Cu", "Cu", "Au", "Au", "Au", "Cu", "Cu", "Cu", "Au", "Au", "Au", "Cu", "Cu", "Cu", "Au", "Au", "Au"], "positions_angstrom": [[-5.466, 0.146, 5.868], [-0.092, 4.885, 6.548], [-7.205, 2.365, 6.185], [-6.221, 3.917, 5.5], [-3.553, 5.169, 7.16], [-0.966, 3.341, 7.436], [-6.665, 0.72, 7.097], [-2.742, 3.482, 7.128], [-5.316, 4.712, 8.332], [-0.912, 1.531, 8.319], [-0.644, 4.174, 9.078], [-5.748, 1.802, 8.541], [-3.409, 0.478, 9.152], [-4.297, 3.025, 8.436], [-7.16, 2.681, 9.97], [-5.335, 0.293, 9.916], [-1.669, 0.529, 9.919], [-7.137, 0.518, 10.551], [-1.796, 2.178, 10.812], [-4.46, 4.145, 10.901], [-4.681, 1.416, 11.478], [-1.586, 4.936, 11.562], [-6.9, 3.212, 11.846], [-6.976, 5.433, 12.363], [-3.288, 5.393, 12.462], [-1.362, 3.22, 12.467], [-5.078, 2.986, 12.44], [-3.17, 3.243, 13.103], [-5.346, 4.897, 13.325], [-0.926, 1.447, 13.369], [-0.724, 4.178, 14.078], [-5.504, 2.201, 14.164], [-3.424, 0.509, 14.43], [-3.458, 2.852, 15.055], [-7.214, 2.846, 15.148], [-5.362, 0.263, 14.922], [-1.553, 0.575, 14.911], [-7.142, 0.534, 15.672], [-1.821, 2.169, 15.853], [-4.434, 4.218, 15.919], [-1.459, 7.787, 17.804], [-3.746, 9.563, 17.848], [-6.605, 5.971, 17.791], [-1.663, 5.041, 17.834], [-4.052, 6.848, 17.897], [-6.359, 8.674, 17.982], [-0.144, 9.501, 20.075], [-2.924, 5.833, 20.042], [-5.25, 7.653, 20.083], [-2.69, 8.549, 20.018], [-5.515, 4.943, 20.031], [-0.368, 6.753, 20.024], [-1.736, 7.393, 22.22], [-4.068, 9.204, 22.22], [-6.882, 5.581, 22.22], [-1.495, 10.11, 22.22], [-4.309, 6.487, 22.22], [-6.642, 8.298, 22.22], [-0.628, 8.818, 24.436], [-3.442, 5.195, 24.436], [-5.775, 7.006, 24.436], [-3.202, 7.912, 24.436], [-5.534, 9.724, 24.436], [-0.869, 6.101, 24.436]]}, "structure_relaxed_by_DFT": {"cell_angstrom": [[0.481, 5.435, 0.0], [-7.479, 0.0, 0.0], [0.0, 0.0, 29.936]], "elements": ["O", "O", "O", "Li", "Li", "Ta", "Ta", "O", "O", "O", "O", "O", "O", "Li", "Li", "Ta", "Ta", "O", "O", "O", "O", "O", "O", "Li", "Li", "Ta", "Ta", "O", "O", "O", "O", "O", "O", "Li", "Li", "Ta", "Ta", "O", "O", "O", "Cu", "Cu", "Cu", "Au", "Au", "Au", "Cu", "Cu", "Cu", "Au", "Au", "Au", "Cu", "Cu", "Cu", "Au", "Au", "Au", "Cu", "Cu", "Cu", "Au", "Au", "Au"], "positions_angstrom": [[-5.466, 0.146, 5.868], [-0.092, 4.885, 6.548], [-7.205, 2.365, 6.185], [-6.221, 3.917, 5.5], [-3.553, 5.169, 7.16], [-0.966, 3.341, 7.436], [-6.665, 0.72, 7.097], [-2.742, 3.482, 7.128], [-5.316, 4.712, 8.332], [-0.912, 1.531, 8.319], [-0.644, 4.174, 9.078], [-5.748, 1.802, 8.541], [-3.409, 0.478, 9.152], [-4.297, 3.025, 8.436], [-7.16, 2.681, 9.97], [-5.335, 0.293, 9.916], [-1.669, 0.529, 9.919], [-7.137, 0.518, 10.551], [-1.796, 2.178, 10.812], [-4.448, 4.136, 10.861], [-4.677, 1.422, 11.454], [-1.584, 4.931, 11.54], [-6.9, 3.223, 11.815], [-7.002, 5.431, 12.388], [-3.299, 5.381, 12.457], [-1.356, 3.198, 12.477], [-5.087, 2.997, 12.424], [-3.175, 3.255, 13.078], [-5.323, 4.909, 13.288], [-0.933, 1.452, 13.358], [-0.702, 4.206, 14.033], [-5.504, 2.192, 14.115], [-3.432, 0.508, 14.446], [-3.521, 2.776, 15.004], [-7.229, 2.847, 15.123], [-5.354, 0.242, 14.924], [-1.564, 0.585, 14.954], [-7.139, 0.57, 15.634], [-1.805, 2.246, 15.749], [-4.518, 4.138, 15.836], [-1.461, 7.784, 17.68], [-3.762, 9.544, 17.737], [-6.605, 5.981, 17.682], [-1.667, 5.046, 17.706], [-4.046, 6.827, 17.767], [-6.367, 8.683, 17.936], [-0.084, 9.638, 19.991], [-2.841, 5.935, 19.949], [-5.143, 7.741, 19.99], [-2.627, 8.628, 19.878], [-5.461, 5.015, 19.892], [-0.306, 6.85, 19.885], [-1.758, 7.36, 22.077], [-4.09, 9.171, 22.077], [-6.904, 5.548, 22.077], [-1.517, 10.077, 22.078], [-4.331, 6.454, 22.078], [-6.664, 8.266, 22.078], [-0.651, 8.785, 24.293], [-3.465, 5.162, 24.293], [-5.797, 6.974, 24.293], [-3.224, 7.879, 24.294], [-5.557, 9.691, 24.294], [-0.891, 6.068, 24.294]]}, "notes_on_the_results": {"warnings": ["The film lies on a reconstruction that, when bare, is 0.21 J/m² above the other. The work to part assumes that the face has time to rebuild as it's bared, and would be 1.28 J/m² if it hadn't. A film that is laid cold may stay on the lower reconstruction, where it takes 0.66 J/m² to part.", "The face's reconstructions come from short searches, so the film or the bare face may prefer yet another."], "why_null": "work_to_part_by_PET_MAD_J_per_m2 and given_back_as_sides_relax_J_per_m2 weren't calculated for the slabs that give the work to part."}, "run_times": ["search of a film's placings with PET-MAD (64 atoms): 83 s on 16 vCPUs (AMD EPYC).", "r²SCAN+rVV10 relaxation of a slab, 5 runs (24 to 64 atoms): 88 to 261 s each on 16 vCPUs (AMD EPYC, Intel Xeon).", "r²SCAN+rVV10 single point of a bare slab, 2 runs (40 atoms): 21 to 71 s each on 16 vCPUs (AMD EPYC, Intel Xeon).", "r²SCAN+rVV10 single point of a bare film in the DFT code, 2 runs (24 atoms): 30 to 39 s each on 16 vCPUs (Intel Xeon).", "r²SCAN+rVV10 single point of a joined cell, 2 runs (64 atoms): 64 to 90 s each on 16 vCPUs (Intel Xeon).", "r²SCAN+rVV10 single point of a crystal (10 atoms): 14 s on 16 vCPUs (Intel Xeon).", "HSE06 single point of a crystal (10 atoms): 11 s on 16 vCPUs (AMD EPYC).", "search of a film's placings with PET-MAD (64 atoms): 90 s on 16 vCPUs (AMD EPYC).", "r²SCAN+rVV10 relaxation of a joined cell (64 atoms): 256 s on 16 vCPUs (Intel Xeon).", "r²SCAN+rVV10 relaxation of a bare slab, 2 runs (40 atoms): 175 to 180 s each on 16 vCPUs (Intel Xeon).", "r²SCAN+rVV10 relaxation of a bare film in the DFT code, 2 runs (24 atoms): 117 to 135 s each on 16 vCPUs (Intel Xeon)."]}